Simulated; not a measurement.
{"material": "amorphous GaScO₃ on GaN", "family": "amorphous insulators on GaN and silicon carbide", "design": {"channel": "GaN", "host": "Ga", "guest": "Sc", "share": 0.5, "nitrogen": 0}, "what": "one cell of amorphous GaScO₃", "formula": "Ga23Sc23O69", "method": "Quenched from the melt with the learned potential PET-MAD, which also gave the vibrations, and relaxed with its cell in r²SCAN (our DFT code). The gap with vibrations is from one snapshot, so its difference from the gap at rest is noisy. A gap is at Γ. It passes over one filled level for every 20 anions, and up to as many empty ones that are spread over fewer than ten atoms. The optical permittivity is from r²SCAN in VASP.", "check_against_measurements": {"summary": "Barriers for holes were compared with 18 photoemission values from three groups, mostly of simple oxides on GaN. A change of insulator within one group's values was 0.63 eV off, against 1.03 eV for predicting no change, but among the metal oxides alone it was hardly better than predicting no change. Barriers for electrons failed the same check (1.6 eV off, no better than no change), and oxynitrides, the interface's own dipole and the other properties are unchecked.", "properties": {"barrier for holes": {"bar": "missed, with an error in a change of 0.63 eV, where 0.5 was allowed and predicting no change gives 1.03", "least_change_taken_as_resolved": "0.65 eV"}}, "failed": {"barrier for electrons": "an error in a change of 1.63 eV, against a bar of 0.50 and 1.60 for predicting no change"}}, "known_limit": "Against 12 measured cases on GaN and SiC, ten of this method's conduction edges were within about 0.8 eV, as often high as low. MgO's was about 3 eV too low, and that of an oxide of Al and Ti 1.5 eV too high. So a change in the barrier for electrons between insulators was no better than predicting none.", "caveats": ["By our own rule, a cell is partly crystallised if its cations' strongest Bragg peak is over half a perfect crystal's. Glassy ones have 0.15 to 0.4 of it, and some lie between.", "The hybrid's gaps of these glasses can miss those of real films by about 2 eV either way. Silica's is 9.9 eV against a measured 8.9 (Afanas'ev and Stesmans, 2000), and MgO's barriers on GaN are 2.3 eV for holes and 0.1 for electrons, against a measured 1.2 and 2.8 (Supardan and colleagues, 2019)."], "quench_ps": 15.0, "partly_crystallised": false, "density_g_cm3": 4.067, "optical_permittivity_zz": 3.578, "gap_ev": {"r2scan": 3.593, "hse06": 4.684, "dielectric_dependent_pbe0": 5.708, "dielectric_dependent_pbe0_with_vibrations": 5.435}, "cations": {"Ga": {"anions_around": 4.174, "median_bond_angstrom": 1.865}, "Sc": {"anions_around": 5.739, "median_bond_angstrom": 2.105}}, "largest_force_left_ev_angstrom": 0.05, "structure_from_learned_potential": {"lattice_angstrom": [[11.537, 0.0, 0.0], [0.0, 11.537, 0.0], [0.0, 0.0, 11.537]], "sites_fractional": [["O", 0.0068, 0.1401, 0.1232], ["Ga", 0.4314, 0.0904, 0.5034], ["O", 0.8394, 0.2352, 0.4998], ["O", 0.1039, 0.6043, 0.3481], ["Ga", 0.7421, 0.2495, 0.6418], ["O", 0.7842, 0.8652, 0.9129], ["Sc", 0.7057, 0.9693, 0.5064], ["Sc", 0.0318, 0.9899, 0.0274], ["Sc", 0.551, 0.7429, 0.1633], ["O", 0.8487, 0.6927, 0.0428], ["O", 0.2974, 0.6932, 0.922], ["Ga", 0.9441, 0.2876, 0.1094], ["O", 0.3391, 0.2164, 0.5349], ["Sc", 0.9097, 0.7336, 0.8739], ["O", 0.2107, 0.4516, 0.9018], ["Sc", 0.899, 0.7845, 0.5943], ["Ga", 0.2202, 0.7322, 0.645], ["Sc", 0.2232, 0.2908, 0.4366], ["O", 0.4197, 0.9265, 0.9597], ["Sc", 0.4786, 0.3735, 0.779], ["O", 0.127, 0.0194, 0.6414], ["O", 0.2329, 0.4551, 0.477], ["O", 0.6209, 0.1716, 0.158], ["O", 0.9407, 0.0498, 0.8936], ["O", 0.4248, 0.0535, 0.6617], ["Sc", 0.0738, 0.5238, 0.5159], ["O", 0.1984, 0.5772, 0.6649], ["O", 0.4065, 0.0779, 0.1814], ["Sc", 0.8889, 0.9254, 0.3365], ["O", 0.7338, 0.9927, 0.3331], ["O", 0.8807, 0.5592, 0.2579], ["Sc", 0.3677, 0.5421, 0.5379], ["O", 0.9615, 0.8652, 0.7477], ["O", 0.2851, 0.4654, 0.1646], ["O", 0.8893, 0.9791, 0.5303], ["O", 0.2006, 0.6678, 0.1204], ["O", 0.2349, 0.8413, 0.758], ["Ga", 0.783, 0.5891, 0.1403], ["Sc", 0.221, 0.3122, 0.1681], ["O", 0.9141, 0.9167, 0.1583], ["O", 0.1441, 0.2239, 0.2981], ["Ga", 0.5596, 0.1026, 0.7268], ["Ga", 0.146, 0.7142, 0.9807], ["O", 0.0973, 0.7815, 0.5529], ["Ga", 0.2257, 0.2943, 0.8885], ["Ga", 0.3651, 0.8192, 0.8513], ["Sc", 0.5972, 0.8732, 0.9206], ["O", 0.2341, 0.8313, 0.3348], ["O", 0.5533, 0.87, 0.5017], ["O", 0.6425, 0.0185, 0.8316], ["O", 0.468, 0.5878, 0.1325], ["Ga", 0.6831, 0.3221, 0.1619], ["O", 0.6648, 0.1069, 0.5999], ["O", 0.6831, 0.6716, 0.242], ["Sc", 0.235, 0.1664, 0.669], ["Ga", 0.6172, 0.4795, 0.5371], ["O", 0.8997, 0.3021, 0.9607], ["O", 0.655, 0.6375, 0.5347], ["O", 0.909, 0.6031, 0.5271], ["O", 0.326, 0.9835, 0.4352], ["Ga", 0.8007, 0.8444, 0.0755], ["Ga", 0.0234, 0.494, 0.2672], ["O", 0.5084, 0.7952, 0.7854], ["Ga", 0.9576, 0.2061, 0.8528], ["Ga", 0.5736, 0.5462, 0.0114], ["O", 0.1954, 0.9948, 0.1561], ["O", 0.3481, 0.3024, 0.2977], ["O", 0.046, 0.8322, 0.9603], ["O", 0.9974, 0.4044, 0.4026], ["Sc", 0.4092, 0.804, 0.4231], ["O", 0.8371, 0.7903, 0.4234], ["Sc", 0.5913, 0.7646, 0.634], ["O", 0.7285, 0.4521, 0.4125], ["Sc", 0.3241, 0.5468, 0.0207], ["Ga", 0.2226, 0.68, 0.2773], ["O", 0.6486, 0.8935, 0.1069], ["Sc", 0.5973, 0.0161, 0.2312], ["O", 0.488, 0.4676, 0.44], ["O", 0.6029, 0.2575, 0.7476], ["O", 0.7027, 0.4659, 0.0698], ["Ga", 0.1124, 0.5142, 0.7898], ["O", 0.6012, 0.7027, 0.9945], ["Ga", 0.0939, 0.0892, 0.2457], ["Ga", 0.1036, 0.939, 0.7853], ["O", 0.7379, 0.4156, 0.6443], ["Ga", 0.4787, 0.2176, 0.2581], ["O", 0.5274, 0.1163, 0.3787], ["Ga", 0.8459, 0.3491, 0.3898], ["O", 0.0048, 0.4551, 0.6857], ["O", 0.1779, 0.0144, 0.9114], ["O", 0.8678, 0.1696, 0.7185], ["O", 0.5474, 0.3652, 0.2255], ["Sc", 0.3088, 0.0505, 0.0217], ["O", 0.0579, 0.3946, 0.1488], ["O", 0.1083, 0.2301, 0.8031], ["Sc", 0.8122, 0.9818, 0.7818], ["O", 0.4677, 0.466, 0.9282], ["O", 0.2692, 0.2245, 0.0244], ["O", 0.3654, 0.6405, 0.3494], ["O", 0.0467, 0.0076, 0.3715], ["Sc", 0.9682, 0.1332, 0.566], ["O", 0.0508, 0.6249, 0.8836], ["O", 0.8298, 0.3085, 0.2261], ["Ga", 0.3238, 0.9598, 0.2633], ["O", 0.1131, 0.2263, 0.5563], ["O", 0.8404, 0.6576, 0.7381], ["Ga", 0.8591, 0.5208, 0.6611], ["O", 0.4906, 0.4893, 0.6572], ["O", 0.3391, 0.2693, 0.779], ["O", 0.3656, 0.7224, 0.5735], ["Sc", 0.4246, 0.477, 0.2772], ["O", 0.4639, 0.8671, 0.26], ["Sc", 0.1547, 0.9274, 0.4809], ["Sc", 0.7771, 0.6269, 0.397], ["O", 0.7369, 0.8617, 0.6534]]}, "structure_after_r2scan": {"lattice_angstrom": [[11.282, -0.037, 0.022], [-0.037, 11.785, -0.108], [0.022, -0.108, 11.49]], "sites_fractional": [["O", 0.004, 0.1383, 0.122], ["Ga", 0.435, 0.0915, 0.5039], ["O", 0.8361, 0.2351, 0.4973], ["O", 0.1079, 0.5986, 0.3527], ["Ga", 0.7401, 0.248, 0.6405], ["O", 0.7867, 0.8673, 0.9138], ["Sc", 0.7041, 0.9654, 0.5078], ["Sc", 0.0337, 0.9893, 0.0274], ["Sc", 0.5497, 0.7438, 0.1627], ["O", 0.8505, 0.6956, 0.0432], ["O", 0.2984, 0.6956, 0.9299], ["Ga", 0.9446, 0.2835, 0.1093], ["O", 0.3455, 0.2177, 0.5354], ["Sc", 0.9089, 0.7344, 0.8725], ["O", 0.2108, 0.4514, 0.8987], ["Sc", 0.8983, 0.7797, 0.5946], ["Ga", 0.2197, 0.7364, 0.6444], ["Sc", 0.2265, 0.29, 0.4389], ["O", 0.4202, 0.9264, 0.9646], ["Sc", 0.4833, 0.3735, 0.7787], ["O", 0.1277, 0.0202, 0.6438], ["O", 0.2347, 0.4517, 0.4833], ["O", 0.6233, 0.1732, 0.1562], ["O", 0.9505, 0.0451, 0.8833], ["O", 0.4196, 0.0561, 0.6632], ["Sc", 0.0733, 0.5196, 0.517], ["O", 0.1973, 0.5847, 0.6643], ["O", 0.4058, 0.0793, 0.1846], ["Sc", 0.8896, 0.9208, 0.3372], ["O", 0.7315, 0.9853, 0.3336], ["O", 0.8844, 0.5596, 0.2562], ["Sc", 0.3677, 0.5453, 0.5411], ["O", 0.9618, 0.86, 0.7468], ["O", 0.2861, 0.4632, 0.1634], ["O", 0.8889, 0.9767, 0.5328], ["O", 0.1906, 0.6591, 0.1235], ["O", 0.2325, 0.8413, 0.7616], ["Ga", 0.7866, 0.591, 0.1387], ["Sc", 0.2244, 0.3103, 0.1695], ["O", 0.9166, 0.9173, 0.1595], ["O", 0.1439, 0.2234, 0.2987], ["Ga", 0.5595, 0.1013, 0.729], ["Ga", 0.143, 0.7153, 0.9858], ["O", 0.0972, 0.7865, 0.552], ["Ga", 0.2271, 0.2965, 0.8895], ["Ga", 0.362, 0.8194, 0.8571], ["Sc", 0.5978, 0.8729, 0.9212], ["O", 0.2287, 0.8325, 0.3342], ["O", 0.5507, 0.8694, 0.5001], ["O", 0.6419, 0.0164, 0.8314], ["O", 0.4687, 0.5886, 0.1304], ["Ga", 0.6841, 0.3239, 0.1527], ["O", 0.6601, 0.1043, 0.5971], ["O", 0.6839, 0.6726, 0.241], ["Sc", 0.2391, 0.1652, 0.6699], ["Ga", 0.6173, 0.4805, 0.537], ["O", 0.8925, 0.2912, 0.9622], ["O", 0.6531, 0.637, 0.5355], ["O", 0.909, 0.6022, 0.5285], ["O", 0.3249, 0.9858, 0.4351], ["Ga", 0.8023, 0.8434, 0.0761], ["Ga", 0.0267, 0.4909, 0.2666], ["O", 0.5066, 0.7952, 0.7872], ["Ga", 0.9562, 0.201, 0.8508], ["Ga", 0.5756, 0.55, 0.0075], ["O", 0.1928, 0.9964, 0.1571], ["O", 0.3508, 0.3054, 0.2991], ["O", 0.047, 0.8336, 0.9617], ["O", 0.998, 0.4032, 0.4014], ["Sc", 0.4057, 0.8057, 0.4199], ["O", 0.8401, 0.7867, 0.4232], ["Sc", 0.5835, 0.7643, 0.6315], ["O", 0.7297, 0.4534, 0.4126], ["Sc", 0.3205, 0.5464, 0.0212], ["Ga", 0.2196, 0.682, 0.2785], ["O", 0.6482, 0.8925, 0.1074], ["Sc", 0.5972, 0.0188, 0.2282], ["O", 0.4872, 0.4732, 0.4378], ["O", 0.6055, 0.2535, 0.7499], ["O", 0.7051, 0.4692, 0.0664], ["Ga", 0.1131, 0.5176, 0.7893], ["O", 0.6014, 0.704, 0.9931], ["Ga", 0.0899, 0.0916, 0.2472], ["Ga", 0.1017, 0.9429, 0.7867], ["O", 0.7354, 0.4139, 0.6444], ["Ga", 0.4829, 0.2204, 0.2598], ["O", 0.5304, 0.1193, 0.3774], ["Ga", 0.8441, 0.3478, 0.3896], ["O", 0.0034, 0.457, 0.6859], ["O", 0.1821, 0.0153, 0.9134], ["O", 0.8658, 0.1671, 0.7159], ["O", 0.5494, 0.3662, 0.2227], ["Sc", 0.3124, 0.0541, 0.0234], ["O", 0.0596, 0.3903, 0.1474], ["O", 0.1096, 0.2289, 0.8037], ["Sc", 0.8135, 0.9776, 0.7782], ["O", 0.468, 0.4673, 0.9261], ["O", 0.2721, 0.226, 0.0233], ["O", 0.3678, 0.6462, 0.3444], ["O", 0.0438, 0.0147, 0.3751], ["Sc", 0.9666, 0.1323, 0.5607], ["O", 0.05, 0.6259, 0.8849], ["O", 0.8292, 0.3096, 0.2253], ["Ga", 0.3215, 0.9613, 0.2636], ["O", 0.115, 0.2217, 0.5565], ["O", 0.835, 0.6574, 0.738], ["Ga", 0.8555, 0.522, 0.662], ["O", 0.4892, 0.487, 0.6576], ["O", 0.3439, 0.2692, 0.781], ["O", 0.3696, 0.7243, 0.5734], ["Sc", 0.4274, 0.4804, 0.2744], ["O", 0.462, 0.8703, 0.2576], ["Sc", 0.1514, 0.931, 0.4835], ["Sc", 0.7776, 0.6257, 0.3958], ["O", 0.7343, 0.8592, 0.653]]}, "run_times": ["r²SCAN and HSE06 on the channel's crystal in our DFT code (4 atoms): 11 s on 16 vCPUs (Intel Xeon).", "melt, quench and vibrations of the glass with PET-MAD, 6 runs (115 atoms): 1,742 to 2,979 s each on 4 vCPUs (AMD EPYC, Intel Xeon).", "r²SCAN relaxation of the glass in our DFT code, 6 runs (115 atoms): 110 to 466 s each on 16 vCPUs (AMD EPYC, Intel Xeon).", "levels of the glass in our DFT code, once with HSE06 and twice with dielectric-dependent PBE0, 6 runs (115 atoms): 327 to 579 s each on 16 vCPUs (AMD EPYC).", "melt and quench of the insulator on the channel with PET-MAD, 10 runs (297 atoms): 629 to 1,609 s each on 16 vCPUs (AMD EPYC, Intel Xeon).", "r²SCAN relaxation of the stack in our DFT code, 10 runs (387 atoms): 337 to 1,281 s each on 16 vCPUs (Intel Xeon)."]}